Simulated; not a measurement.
{"formula": "Cs3MnBr5", "space_group": "I4/mcm", "property": "electronic permittivity and Born charges", "method": {"name": "HSE06 perturbation theory, with the ions held, on the structure from r²SCAN+U+rVV10 (U = 1.7 eV on Mn), in its magnetic order", "program": "dft", "known_error": "In our tests of HSE06 on 15 magnetic insulators, beside four in which it gave no value or didn't finish, the electronic permittivity was typically 6% from the measured one, and no crystal's mean error was much over 10%, except in two compounds of Eu, whose values were 20 and 51% too high."}, "notes": ["The indices and the reflectance, at normal incidence, hold well below the gap and above the vibrations, and the polarisability is by Clausius and Mossotti's relation. A single permittivity is a mean over directions, and the single index and the reflectance follow from the mean electronic permittivity. The principal indices are listed lowest first, and the birefringence is their spread.", "Tensors have x along a and y in the plane of a and b, and a Born tensor is that of the atom at its site's listed position, with a row for each direction of the field. An element's sites are numbered in the structure's order.", "The structure's stability wasn't tested in HSE06.", "The remaining notes are on the crystal's structure and ground state.", "In our tests on five chlorides and bromides, the gap in r²SCAN with a U was up to 1.5 eV too narrow.", "r²SCAN+U+rVV10 can choose the wrong magnetic order, or give one to a crystal that really has none."], "caution": "Some of these results are doubtful; see the notes after them.", "values": {"electronic_permittivity": 2.82, "refractive_index": 1.68, "principal_refractive_indices": [1.677, 1.677, 1.682], "birefringence": 0.005, "reflectance_below_the_gap": 0.064, "electronic_polarisability_Å3_per_formula_unit": 31.1, "electronic_permittivity_tensor": [[2.81, 0, 0], [0, 2.81, 0], [0, 0, 2.83]], "born_charges_e": [{"site": "Cs1", "mean": 1.31, "tensor": [[1.32, 0, 0], [0, 1.32, 0], [0, 0, 1.3]]}, {"site": "Cs2", "mean": 1.3, "tensor": [[1.31, -0.02, 0], [-0.02, 1.31, 0], [0, 0, 1.27]]}, {"site": "Mn", "mean": 1.83, "tensor": [[1.75, 0, 0], [0, 1.75, 0], [0, 0, 1.98]]}, {"site": "Br1", "mean": -1.3, "tensor": [[-1.34, 0.07, 0], [-0.07, -1.34, 0], [0, 0, -1.21]]}, {"site": "Br2", "mean": -1.11, "tensor": [[-1.09, -0.24, -0.23], [-0.24, -1.09, -0.23], [-0.25, -0.25, -1.16]]}]}, "structure": {"cell": {"a": 9.447, "c": 15.492}, "sites": [["Cs", "4a", 0, 0, 0.25], ["Cs", "8h", 0.1553, 0.6553, 0], ["Mn", "4b", 0, 0.5, 0.25], ["Br", "4c", 0, 0, 0], ["Br", "16l", 0.15, 0.65, 0.3462]], "relaxed_in": "r²SCAN+U+rVV10 (U = 1.7 eV on Mn)", "starting_structure": "a calculated one from the Materials Project"}, "ground_state": {"method": "r²SCAN+U+rVV10", "program": "dft", "energy_above_hull_meV_per_atom": 13, "magnetic_order": "ferromagnetic", "kind_of_order_is_decided_in_this_method": false}, "notes_on_the_results": {"notes": ["Those differ slightly, which adds to the error of any difference between the runs, and can by itself fail a check.", "The field's k-mesh was a little too coarse. So HSE06's response is corrected by half of the change that PBEsol+U shows from that mesh to a converged one, since HSE06's electronic permittivity changed by about that share in our tests. Uncorrected, the mean electronic permittivity is 2.81.", "The remaining notes are on the crystal's structure and ground state.", "The magnetic order is undecided, since the lowest states are too close to rank with confidence.", "The gap depends on the order: in r²SCAN+U+rVV10 and on the same k-points, another state, with opposed spins and no net moment, has a gap that is 0.19 eV wider."]}, "run_times": {"this_property": ["HSE06 single point (18 atoms, 9 k-points, spin-polarised): 32 s on 16 vCPUs (AMD EPYC).", "HSE06 DFPT permittivity and Born charges with their ground state (18 atoms, 9 k-points, spin-polarised): 16 min on 32 vCPUs (AMD EPYC).", "PBEsol+U single point, 2 runs (18 atoms, spin-polarised): 14 s (16 k-points) and 27 s (75 k-points) on 4 vCPUs.", "PBEsol+U single point with band energies, 2 runs (18 atoms, 75 k-points, spin-polarised): 13 s (bands at 3 k-points) and 18 s (bands at 32 k-points) on 16 vCPUs (AMD EPYC).", "PBEsol+U DFPT permittivity and Born charges with their ground state (18 atoms, 9 k-points, spin-polarised): 69 s on 16 vCPUs (Intel Xeon).", "PBEsol+U DFPT permittivity and Born charges with their ground state (18 atoms, 16 k-points, further k-points of its own for the field's response, spin-polarised): 45 s on 16 vCPUs (AMD EPYC).", "Together these used 9.2 vCPU-hours."]}}